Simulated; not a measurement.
{"subject": "Segregation of C as an interstitial to the Σ11 (113)[1-10] symmetric tilt boundary of Al3Sc (L12)", "series": ["Guests as interstitials at the Σ11 (113)[1-10] symmetric tilt boundary of Al3Sc (L12), in which the guest changes", "C as an interstitial at the grain boundaries of Al3Sc (L12), in which the boundary changes"], "method": "Plane-wave PAW r²SCAN, at a cutoff of 390 eV, with no spin–orbit coupling, zero-point energy or entropy. The periodic cell has 176 sites and one guest for every 1.11 nm² of the boundary, 10.0 Å from its images. Its size is fixed, and its second boundary, whose atoms are held, is 13.8 Å away. The learned potential PET-MAD proposed forms at the boundary from 66 starts. r²SCAN relaxed 6 of those forms, mostly the likeliest to be lowest. The perfect crystal, in a cell of 108 sites, was searched likewise. Throughout, the perfect crystal included, the guest is an added atom. It may prefer another sort of site, which isn't compared here. A guest beside a vacancy wasn't tried, and a large one may lie lower there. Relaxations ran to 0.015 eV/Å, looser than the program's default, on 4 k-points with a Gaussian smearing of 0.25 eV. Each energy is a single point on 18 k-points, at a smearing of 0.15 eV, with a search for lower electronic states, extrapolated to no smearing. In those the program solves a few k-points and interpolates to the rest, which isn't its default, and the search's trials take a coarser mesh. The other cells' meshes are about as dense. The other methods are such single points on r²SCAN's lowest structures, scaled to their own volume of Al3Sc: PBEsol (390 eV, lengths × 0.9961) and RPBE (390 eV, lengths × 1.0128). Neighbours are an element's atoms up to 1.25 times as far as its nearest. A segregation energy is a form's energy less that of the guest's lowest form in the perfect crystal, so a negative one means that the boundary binds it. Whether the guest would dissolve or precipitate isn't tested.", "known_errors": "In our tests on 6 cases in conducting compounds, twice the area moved the lowest segregation energy by 0.03 eV on average (3% of the mean size, and at most 0.05 eV), and the change in the work of separation by 0.02 eV on average (2% of the mean size, and at most 0.03 eV). Harder searches on other potentials found a form over 0.05 eV lower, in the bulk or at the boundary, in 1 of 20 random cases, and on the faces in 1 of 20. The wider cells were of NiAl, RuAl and TiN, the searches were in those, ZrN and TaN, and neither had a silicide or an antisite. An added guest in a conducting compound has many forms. ", "lab_check": "Too few measurements could be compared to pass or fail our segregation energies in conducting compounds. Against the only one, a loosely measured free energy in NiAl, r²SCAN bound the guest too strongly, by 438% of the measured size.", "clean_boundary": {"method": "r²SCAN", "crystal": "L12", "sigma": 11, "disorientation_deg": 50.48, "energy_J_m2": 0.538, "excess_volume_A": 0.29, "work_of_separation_J_m2": 2.57, "roomiest_hole_radius_A": 2.23, "roomiest_hole_radius_in_the_bulk_A": 2.04, "repeat_in_coincidence_cells": 1, "found_by": "A search of 1,468 trials on interatomic potentials, ranked by the learned PET-MAD, varied the grains' slide, the boundary's number of atoms and its repeat, at the crystal's composition. r²SCAN relaxed the lowest candidates, and this is the lowest of those that ended soundly, or the simplest that ties with it."}, "in_the_perfect_crystal": [{"form": "interstitial", "r²SCAN": {"nearest_site_of_the_clean_cell_A": 2.04, "guest_to_neighbours_A": {"Al": [2.03, 2.03, 2.03, 2.03], "Sc": [2.17, 2.17]}, "guest_Voronoi_volume_A3": 8.9, "largest_move_of_the_host_A": 0.13, "guest_Bader_charge_e": -3.26}}], "at_the_boundary": [{"form": "interstitial, 1.9 Å from the plane", "such_places_per_nm2": 3.61, "r²SCAN": {"nearest_site_of_the_clean_cell_A": 2.02, "guest_to_neighbours_A": {"Al": [2.04, 2.04, 2.04, 2.04], "Sc": [2.2, 2.21]}, "guest_Voronoi_volume_A3": 9.2, "largest_move_of_the_host_A": 0.1, "guest_Bader_charge_e": -3.22, "segregation_energy_eV": -0.43}}, {"form": "interstitial, on the plane", "such_places_per_nm2": 3.61, "r²SCAN": {"nearest_site_of_the_clean_cell_A": 1.88, "guest_to_neighbours_A": {"Al": [1.98, 1.98, 2.2], "Sc": [2.18, 2.18, 2.63]}, "guest_Voronoi_volume_A3": 10.5, "largest_move_of_the_host_A": 0.13, "guest_Bader_charge_e": -2.83, "segregation_energy_eV": -0.35}}, {"form": "interstitial, 0.6 Å from the plane", "such_places_per_nm2": 7.22, "r²SCAN": {"nearest_site_of_the_clean_cell_A": 1.96, "guest_to_neighbours_A": {"Al": [2.04, 2.04, 2.1], "Sc": [2.16, 2.24, 2.57]}, "guest_Voronoi_volume_A3": 10.5, "largest_move_of_the_host_A": 0.22, "guest_Bader_charge_e": -2.9, "segregation_energy_eV": -0.29}}, {"form": "interstitial, 3.2 Å from the plane", "such_places_per_nm2": 3.61, "r²SCAN": {"nearest_site_of_the_clean_cell_A": 1.95, "guest_to_neighbours_A": {"Al": [2.04, 2.04, 2.05, 2.05], "Sc": [2.11, 2.18]}, "guest_Voronoi_volume_A3": 9.0, "largest_move_of_the_host_A": 0.16, "guest_Bader_charge_e": -3.21, "segregation_energy_eV": -0.26}}, {"form": "interstitial, 2.0 Å from the plane", "such_places_per_nm2": 7.22, "r²SCAN": {"nearest_site_of_the_clean_cell_A": 1.99, "guest_to_neighbours_A": {"Al": [2.02, 2.02, 2.06, 2.12], "Sc": [2.15, 2.17]}, "guest_Voronoi_volume_A3": 9.1, "largest_move_of_the_host_A": 0.16, "guest_Bader_charge_e": -3.17, "segregation_energy_eV": -0.19}}, {"form": "interstitial, on the plane", "such_places_per_nm2": 3.61, "r²SCAN": {"nearest_site_of_the_clean_cell_A": 2.11, "guest_to_neighbours_A": {"Al": [2.1, 2.1, 2.25], "Sc": [2.28, 2.28, 2.29]}, "guest_Voronoi_volume_A3": 10.7, "largest_move_of_the_host_A": 0.18, "guest_Bader_charge_e": -2.74, "segregation_energy_eV": -0.18}}], "lowest_form": {"segregation_energy_eV": {"r²SCAN": -0.43, "PBEsol": -0.41, "RPBE": -0.37}, "agreement": "The methods agree on the sign. In r²SCAN, PBEsol and RPBE the boundary binds the guest. They span 0.06 eV, or 14% of the largest."}, "cohesion": {"method": "The cell is parted at the weakest cut that was found for the clean boundary (others may be as weak) by 13 Å of vacuum, with a dipole correction, and relaxed. The change in the work of separation is the guest's energy on the faces less that in its lowest form at the boundary (Rice and Wang's measure), so a positive one strengthens it and a negative one embrittles it. This is ideal brittle parting, with no plasticity, and it matters only as far as the guest gathers there. r²SCAN relaxed 3 of the potential's forms on the faces.", "lab_check": "Too few measurements could be compared to pass or fail our changes to cohesion in conducting compounds. r²SCAN had the right sign for 0 of 2 guests that mechanical tests find to strengthen NiAl's boundaries, or for 2 of 2 with the guest left where the cut finds it. No other compound was checked.", "with_the_guest_in_its_lowest_form_on_or_just_under_either_face": {"form": "added, 1.7 Å beneath the outermost plane of a face that ends in Al and Sc", "r²SCAN": {"guest_to_neighbours_A": {"Al": [2.05, 2.05, 2.06, 2.06], "Sc": [2.13, 2.22]}, "guest_Voronoi_volume_A3": 9.2, "largest_move_of_the_host_A": 0.18, "guest_Bader_charge_e": -3.18, "change_in_work_function_eV": -0.04, "segregation_energy_eV": -0.76}, "change_in_work_of_separation_eV_per_guest": {"r²SCAN": -0.32, "PBEsol": -0.28, "RPBE": -0.27}, "at_this_coverage": {"r²SCAN": {"J_m2": -0.05, "percent_of_the_clean_work": -1.8}}, "agreement": "The methods agree on the sign. In r²SCAN, PBEsol and RPBE it lowers the work of separation of the boundary. They span 0.05 eV, or 16% of the largest."}, "with_the_guest_left_where_that_cut_finds_it": "the same form"}, "structure": {"about": "The lowest form at the boundary, relaxed in r²SCAN, in Å, from the guest outwards. The boundary is normal to z.", "cell": [[11.559, 0.0, 0.0], [-2.89, 9.584, 0.0], [0.0, 0.0, 27.679]], "atoms": "C 0.00 0.00 0.00; Al -1.47 1.29 0.58; Al 1.46 1.30 0.57; Al 1.43 -1.30 -0.65; Al -1.43 -1.31 -0.64; Sc 0.00 0.87 -2.01; Sc 0.00 -1.00 1.97; Al 0.00 3.48 -0.69; Al 2.91 -0.85 1.94; Al -2.92 -0.86 1.94; Al -2.92 0.83 -1.95; Al 2.92 0.84 -1.95; Al 0.00 -3.58 0.53; Al 0.00 -1.80 -3.19; Al 1.46 1.27 3.29; Al -1.46 1.27 3.29; Al 4.32 1.27 0.54; Al -4.33 1.26 0.54; Sc -2.88 3.44 -0.73; Sc 2.88 -3.49 0.44; Al -1.47 3.86 1.90; Sc 2.88 3.46 -0.73; Al 1.46 3.88 1.90; Sc -2.87 -3.52 0.44; Al 4.34 -1.29 -0.65; Al -4.34 -1.30 -0.65; Sc 2.88 -1.77 -3.14; Sc -2.88 -1.77 -3.14; Al 1.42 -3.96 -1.95; Al -1.46 3.03 -3.20; Al 1.46 3.03 -3.19; Al -1.42 -3.97 -1.95; Al 1.46 0.39 -4.45; Al -1.46 0.38 -4.45; Al -0.01 -3.58 3.33; Al 1.44 -1.35 4.50; Al -1.45 -1.36 4.50; Al 4.32 1.28 3.26; Al -4.33 1.27 3.26; Al 0.00 3.38 4.48; Sc 2.88 -3.56 3.38; Sc -2.90 -3.56 3.38; Sc 0.00 0.80 5.75; Al -4.29 3.85 1.90; Al 4.28 3.87 1.89; Sc -5.78 0.83 -1.94; Sc 5.78 -0.97 1.91; Al -4.34 3.01 -3.18; Al 4.34 3.01 -3.18; Al 4.33 -3.94 -1.95; Al -4.32 -3.95 -1.95; Sc 0.00 2.56 -5.63; Al 4.33 0.38 -4.42; Al -4.34 0.38 -4.42; Sc -0.01 -4.40 -4.42; Al 1.45 -2.22 -5.65; Al -1.45 -2.22 -5.65; Al 4.34 -1.34 4.47; Sc 2.88 3.44 4.52; Sc -2.89 3.43 4.53; Al -4.35 -1.34 4.47; Al 2.89 0.80 5.73; Al -2.90 0.79 5.73; Al -5.78 3.40 -0.66; Al 5.78 -3.53 0.52; Al 5.78 -1.78 -3.15; Al 2.89 2.57 -5.64; Al -2.89 2.56 -5.64; Al 2.89 -4.39 -4.42; Al -2.89 -4.39 -4.42; Al 0.00 -0.05 -6.90; Al -1.45 -4.00 5.77; Al 1.44 -4.00 5.77; Al 0.00 -1.82 6.97; Al 4.33 -2.22 -5.64; Al -4.33 -2.22 -5.64; Sc -2.90 -0.06 -6.91; Sc 2.89 -0.06 -6.91; Al 5.77 -3.55 3.29; Al 1.44 2.98 6.98; Al -1.45 2.97 6.98; Sc 2.89 -1.81 6.96; Sc -2.90 -1.81 6.96; Al -5.78 3.38 4.47; Sc -5.78 0.80 5.74; Al 4.33 -4.00 5.76; Al -4.34 -4.00 5.76; Al 1.44 0.36 8.22; Al -1.45 0.36 8.22; Sc -5.78 2.57 -5.64; Al 1.45 4.75 -6.87; Al -1.45 4.74 -6.88; Al 1.44 2.13 -8.09; Al -1.44 2.13 -8.09; Sc 5.78 -4.39 -4.40; Sc 0.00 -2.67 -8.11; Al 4.33 2.98 6.98; Al -4.34 2.97 6.98; Al 5.78 -0.05 -6.90; Al 2.89 -2.67 -8.14; Al -2.89 -2.67 -8.14; Al 5.77 -1.81 6.96; Al 4.33 0.36 8.22; Al -4.34 0.36 8.22; Sc 0.00 -4.43 8.22; Al 4.33 4.75 -6.87; Al -4.33 4.74 -6.88; Al 4.33 2.13 -8.09; Al -4.34 2.13 -8.09; Al 1.44 -0.53 -9.39; Al -1.44 -0.53 -9.39; Al 2.89 -4.42 8.23; Al -2.89 -4.42 8.22; Sc 0.00 2.54 9.44; Al 1.44 -2.24 9.45; Al -1.45 -2.24 9.45; Al 2.89 2.54 9.43; Al -2.89 2.54 9.44; Sc 0.00 4.28 -9.33; Sc 5.78 -2.67 -8.11; Al 4.34 -0.53 -9.39; Al -4.34 -0.53 -9.39; Al 4.33 -2.24 9.45; Al -4.34 -2.24 9.45; Al 0.00 1.68 -10.55; Al 0.00 -0.07 10.70; Al 2.89 4.33 -9.38; Al -2.89 4.33 -9.38; Sc 5.78 -4.43 8.22; Sc 2.89 1.67 -10.47; Sc -2.89 1.67 -10.47; Sc 2.89 -0.07 10.71; Sc -2.89 -0.07 10.71; Al 1.45 -3.15 -10.58; Al -1.46 -3.15 -10.58; Sc -5.78 2.55 9.44; Al 1.44 4.73 10.68; Al -1.45 4.73 10.68; Sc -5.78 4.27 -9.33; Al 4.32 -3.15 -10.58; Al -4.33 -3.15 -10.58; Sc 0.00 -0.89 -11.94; Al -5.78 1.68 -10.55; Al 5.78 -0.07 10.70; Al 1.44 2.11 11.89; Al -1.45 2.11 11.89; Sc 0.00 -2.68 11.91; Al 2.89 -1.02 -11.94; Al -2.89 -1.02 -11.94; Al 4.33 4.73 10.68; Al -4.33 4.73 10.68; Al 2.89 -2.68 11.94; Al -2.89 -2.68 11.94; Al 1.41 3.84 -11.94; Al -1.41 3.84 -11.94; Al 4.33 2.11 11.89; Al -4.34 2.11 11.89; Al 4.37 3.84 -11.94; Al 1.43 -0.54 13.19; Al -4.37 3.84 -11.94; Al -1.44 -0.54 13.19; Sc 5.78 -0.89 -11.94; Al 0.00 1.68 -13.32; Sc 5.78 -2.68 11.91; Al 1.45 -3.15 -13.29; Al -1.46 -3.15 -13.29; Sc 0.00 4.27 13.13; Sc 2.89 1.67 -13.41; Sc -2.89 1.67 -13.41; Al 4.34 -0.54 13.19; Al -4.35 -0.54 13.19; Al 2.89 4.32 13.19; Al -2.89 4.32 13.19; Al 4.32 -3.15 -13.29; Al -4.33 -3.15 -13.29; Al -5.78 1.68 -13.32; Sc -5.78 4.27 13.13"}, "run_times": ["relaxations with the learned potential PET-MAD, which propose the guest's sites, 3 runs (108 to 176 atoms): 180 to 466 s each on 16 vCPUs (AMD EPYC, Intel Xeon).", "r²SCAN relaxation, 15 runs (108 to 177 atoms): 45 to 422 s each on 8 vCPUs (AMD EPYC).", "r²SCAN single point, with a search for lower electronic states, in the DFT code, 2 runs (108 to 109 atoms): 245 to 312 s each on 8 vCPUs (AMD EPYC).", "PBEsol stresses of the perfect crystal, for its lattice, in the DFT code (4 atoms): 5 s on 16 vCPUs (AMD EPYC).", "PBEsol single point, with a search for lower electronic states, in the DFT code, 2 runs (108 to 109 atoms): 105 to 123 s each on 8 vCPUs (AMD EPYC).", "RPBE stresses of the perfect crystal, for its lattice, in the DFT code (4 atoms): 5 s on 16 vCPUs (AMD EPYC).", "RPBE single point, with a search for lower electronic states, in the DFT code, 2 runs (108 to 109 atoms): 108 to 111 s each on 8 vCPUs (AMD EPYC).", "r²SCAN single point, with a search for lower electronic states, in the DFT code, 7 runs (176 to 177 atoms): 764 to 1,324 s each on 16 vCPUs (AMD EPYC, Intel Xeon).", "PBEsol single point, with a search for lower electronic states, in the DFT code, 4 runs (176 to 177 atoms): 23 to 30 s each on one H200.", "RPBE single point, with a search for lower electronic states, in the DFT code, 4 runs (176 to 177 atoms): 26 to 35 s each on one H200.", "r²SCAN single point, with a search for lower electronic states, in the DFT code, 3 runs (176 to 177 atoms): 53 to 55 s each on one H200."]}